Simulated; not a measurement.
{"formula": "Rb2AgTaS4", "space_group": "Fddd", "property": "lattice thermal conductivity", "of": {"temperature_K": 300}, "method": {"name": "the phonons' Boltzmann equation with three-phonon, four-phonon and isotope scattering, and wave-like tunnelling between branches, on forces from r²SCAN+rVV10", "program": "The DFT code, phono3py 4.13 and FourPhonon 1.3, with our own scripts for the force constants", "known_error": "In our tests near 300 K, some in PBEsol, crystals that were too anharmonic for this method or had imaginary modes came out at 0.3 to 4 times the measured value."}, "notes": ["Wavevectors q are in the reciprocal axes of the conventional cell.", "The values leave out spin–orbit coupling.", "The remaining notes are on the crystal's structure and ground state.", "r²SCAN+rVV10 puts Cu's and Ag's filled d levels too high, so such a compound's gap is typically 0.6 to 1.1 eV too narrow, and can close."], "caution": "Some of these results are doubtful; see the notes after them.", "structure": {"origin_choice": 2, "cell": {"a": 5.923, "b": 13.451, "c": 23.282}, "sites": [["Rb", "16g", 0.125, 0.125, 0.4443], ["Ag", "8a", 0.125, 0.125, 0.125], ["Ta", "8b", 0.125, 0.125, 0.625], ["S", "32h", 0.09, 0.274, 0.9322]], "relaxed_in": "r²SCAN+rVV10", "starting_structure": "a measured one from the Crystallography Open Database"}, "values": {"conductivity_W_per_m_K": null}, "ground_state": {"method": "r²SCAN+rVV10", "program": "dft", "energy_above_hull_meV_per_atom": 0, "magnetic_order": "none"}, "notes_on_the_results": {"notes": ["The conductivity isn't settled, since at 300 K the calculated widths of its phonons are on average 8.2% of their frequencies, and we trust this perturbation theory only up to 8%. The fitted force constants give no imaginary phonon.", "The solution itself came to 0.39 W/(m K), as a mean over directions. That and the figures below may be far off, and count as no values. In our tests, crystals that were too anharmonic mostly came out at 0.4 to 0.9 times their measured conductivities, but CuI at 4 times. The force constants were fitted to the forces in 86 randomly displaced supercells, with Born charges found by perturbation theory with r²SCAN.", "By direction, the solution came to 0.59 W/(m K) along a, 0.28 along b and 0.30 along c.", "The heat capacity is 1.33 MJ/(m³ K). In displacements as large as classical thermal motion's, the cubic forces are 20% of the harmonic ones. The strongest bonds set that figure, which says little of a loosely held atom. Over all the modes, most of which carry little heat, the phonons' widths are on average 8.2% of their frequencies. Four-phonon collisions make 27% of the scattering of those that carry the heat.", "Half of the heat is carried by phonons below 28 cm⁻¹, and nine tenths below 118, in a spectrum that reaches 430 and whose widest gap runs from 255 to 397. Half is carried by free paths of over 2.9 nm, in modes that hold 1.5% of the heat capacity. Half is carried by phonons that are faster than 1.4 km/s, and half by those that live longer than 2.4 ps. These medians follow whichever modes still carry the heat, so more scattering can raise them. Those figures are of the mean over directions. In the worst one, half of the heat is carried by modes that hold 0.42% of the heat capacity, and the carriers' velocities have a median component that way of 0.91 km/s, and their lifetimes a median of 4.3 ps. In the best, those are 1.8%, 1.4 km/s and 1.3 ps.", "By frequency, in steps of 20 cm⁻¹ from zero, the shares of the heat are 34, 29, 9, 7, 4, 8 and 4%, with 4% above 140. By branch, counted from the lowest at each wavevector, the first 6 carry 20, 20, 4, 10, 5 and 2%, and the other 42 together 39%.", "These are the 8 modes with the largest shares of the heat on this mesh of 540 wavevectors, each with its number of equivalent wavevectors, its frequency, speed and lifetime, and their joint share: branch 1 at q = (1/9, 0, 0), ×2, 8 cm⁻¹, 1.4 km/s, 57 ps, 3.1%; branch 2 at q = (0, 0, 1/3), ×2, 6 cm⁻¹, 1.2 km/s, 100 ps, 3.0%; branch 2 at q = (1/9, 0, 1/3), ×4, 14 cm⁻¹, 1.9 km/s, 20 ps, 2.9%; branch 4 at q = (1/9, 0, 0), ×2, 24 cm⁻¹, 3.7 km/s, 7.1 ps, 2.7%; branch 1 at q = (1/9, 1/5, 0), ×4, 11 cm⁻¹, 1.4 km/s, 29 ps, 2.6%; branch 2 at q = (0, 1/5, 1/3), ×4, 10 cm⁻¹, 1.4 km/s, 34 ps, 2.5%; branch 2 at q = (1/9, 1/5, 1/3), ×8, 16 cm⁻¹, 1.7 km/s, 12 ps, 2.4%; branch 1 at q = (0, 0, 1/3), ×2, 6 cm⁻¹, 1.2 km/s, 85 ps, 2.3%. The modes nearest Γ also stand for the longer waves that the mesh misses, so their shares, and those of the lowest frequencies, depend on the mesh. The four-phonon rates are sampled at random, so the lifetime and share of a mode that is scattered mostly that way can be far off.", "It would be 41% higher without four-phonon scattering, 1% higher with one isotope of each element, and 1% higher by relaxation times. Tunnelling between modes gives 32% of it, or 0.13 W/(m K), which is left out of the shares of the heat above. Our own correction for the longest sound waves, which phono3py's mesh samples poorly, gives 8% of the conductivity. In grains of 100 nm, whose walls scatter every phonon, it is 0.36 W/(m K), or 92% as much. That includes 0.13 W/(m K) of tunnelling, which was calculated again with the walls' scattering added to the modes' widths. Of the heat in those grains, tunnelling aside, half is carried below 33 cm⁻¹ and nine tenths below 118, and the lowest three branches carry 38%. With tunnelling, the conductivity within such a grain is 0.55 W/(m K) along a, 0.26 along b and 0.26 along c. Tunnelling isn't calculated again for the mean values without four-phonon scattering and with one isotope of each element, but is held at 0.13 W/(m K).", "By the fitted force constants, the lowest optical mode at Γ is 10 cm⁻¹, with 76% of its kinetic energy on Rb and 22% on S; and the lowest mode of the waves that double the cell, at the zone-boundary point q = (0, 0, 1), is 14 cm⁻¹, with 30% of its kinetic energy on Ta, 30% on Rb, 22% on S and 18% on Ag. Under 40 cm⁻¹ the fit can be off by tens of cm⁻¹, and can hide a weak instability. A mode can be low because its atoms are heavy, so these shares needn't show which atom is held most loosely.", "At 300 K its phonons are strongly damped. Heat then also shifts their frequencies, which is left out, and can change the value by a third or more.", "In its harmonic spectrum, by frozen waves, a mode at Γ or on the zone's boundary is too soft, beside the calculation's noise, to be sure of its frequency or that it's real."]}, "run_times": {"this_property": ["Drawing of randomly displaced supercells: 2 s on 4 vCPUs (AMD EPYC).", "r²SCAN+rVV10 single point, 90 runs: from 11 s (48 atoms, 6 k-points) to 72 s (80 atoms, 16 k-points) on 16 vCPUs, summing to 36 min.", "r²SCAN DFPT permittivity and Born charges with their ground state (16 atoms, 40 k-points, further k-points of its own for the field's response): 22 s on 16 vCPUs (AMD EPYC).", "phono3py and FourPhonon, phonon Boltzmann transport with three-phonon scattering and randomly sampled four-phonon processes, after a fit of force constants to given forces (16 atoms, 540 three-phonon q-points): 4.5 min on 16 vCPUs (Intel Xeon).", "Together these used 11 vCPU-hours."]}}